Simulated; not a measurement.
{"formula": "SrAu2InAl", "space_group": "P4/nmm", "property": "surface energy and work function", "of": {"face": "(1 1 2)", "termination": "Al, with Au at 0.25 Å beneath it as cut"}, "method": {"name": "r²SCAN on a slab", "program": "dft", "known_error": "In our r²SCAN tests, work functions were 0.2 eV too low on average and up to 0.7 (37 faces of 16 crystals), and five elements' mean surface energies within 21% of measurement; compounds' are untested."}, "notes": ["The surface stress is rough: in our test on one face of a metal, it went from 0.8 to 1.9 N/m with the mesh and the thickness.", "The cut breaks 9.7 Sr–Au (3.43 to 3.48 Å), 4.9 Au–Al (2.60 Å), 4.9 Au–In (2.86 Å), 4.9 Sr–Al (3.53 Å), 4.9 Sr–In (3.65 Å) and 2.4 In–In (3.24 Å) bonds per nm², for the two new faces together.", "The slab is bare and stoichiometric. A learned potential (PET-OMat) chose its cut and starting positions, from which r²SCAN relaxed it. A reconstruction may have been missed, and no other thickness was tried.", "The values leave out spin–orbit coupling."], "structure": {"origin_choice": 2, "cell": {"a": 4.581, "c": 10.913}, "sites": [["Sr", "2c", 0.25, 0.25, 0.2398], ["Au", "2a", 0.75, 0.25, 0], ["Au", "2c", 0.25, 0.25, 0.6575], ["In", "2b", 0.75, 0.25, 0.5], ["Al", "2c", 0.25, 0.25, 0.8881]], "relaxed_in": "r²SCAN", "starting_structure": "a calculated one from the Open Quantum Materials Database", "slab": {"atoms": 40, "thickness_A": 11.1, "surface_cell": {"a": 6.48, "b": 12.69, "gamma": 90.0}}}, "values": {"surface_energy_J_per_m2": 0.77, "work_function_eV": 3.7, "tensile_surface_stress_averaged_over_directions_N_per_m": 0.9, "outer_atoms_move_out_from_slab_middle_A": {"Al": -0.19}}, "ground_state": {"method": "r²SCAN", "program": "dft", "energy_above_hull_meV_per_atom": 0, "magnetic_order": "none"}, "run_times": {"this_property": ["The learned potential PET-OMat, first guess at the structure, which DFT may not use (10 atoms): 8 s on 4 vCPUs (AMD EPYC).", "The learned potential PET-OMat, screening and relaxations of candidate slabs, 3 runs (at most 112 atoms): from 24 s (1 face) to 6.2 min (13 faces) on 16 vCPUs, summing to 7.4 min.", "r²SCAN relaxation in a fixed cell, 4 runs (cell with vacuum): from 12 s (10 atoms, 64 k-points, 4 steps) to 3.0 min (40 atoms, 18 k-points, 6 steps) on 16 vCPUs (Intel Xeon), summing to 5.0 min.", "r²SCAN single point, 7 runs: from 12 s (20 atoms, 486 k-points) to 44 s (40 atoms, 45 k-points, cell with vacuum) on 16 vCPUs, summing to 2.8 min.", "r²SCAN single point (10 atoms, 144 k-points, cell with vacuum): 41 s on 4 vCPUs (Intel Xeon).", "Together these used 4.1 vCPU-hours.", "These runs were for 4 cuts of its faces together."]}}